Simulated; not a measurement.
{"formula": "MgSi2B12", "space_group": "Pnma", "property": "point defect", "of": {"defect": "interstitial H"}, "method": {"name": "DD-RSH-CAM supercell at one k-point, with the atoms held where r²SCAN left them after a search in PBEsol, and corrected for its size", "program": "VASP 6.6.1, with our DFT code for the band gap and the permittivities, and pydefect 0.10.1 for the correction", "known_error": "Hydrogen's levels were 0.13 eV from measured ones on average in eight semiconductors."}, "notes": ["Charges from +1 to −1 were calculated, in a supercell of 120 atoms whose images lie 10.4 Å apart. There, at one mean-value k-point, away from Γ, VASP relaxed 14 defect structures with PBEsol, and then, with r²SCAN, the best at each charge that the defect held. A relaxation stops, often at its first step in the second functional, once it is predicted to gain under 4 meV more in the first or 8 meV in the second, and that gain is counted. One that runs out of steps may have up to 50 meV left. The size correction (after Kumagai and Oba) uses a static permittivity of 9.2 to 11.9 by axis.", "Only its likeliest places were calculated, so a lower one may have been missed. Only the nearest neighbours are listed, so longer bonds may be left out.", "The remaining notes are on the crystal's structure and ground state.", "The gap in r²SCAN is typically 20 to 30% too narrow, by our tests."], "values": {"host_band_gap_eV": 2.74, "stable_charges": [1, -1], "transition_levels": [{"charges": "+1/-1", "above_valence_band_eV": 1.85, "below_conduction_band_eV": 0.89}]}, "structure": {"cell": {"a": 11.003, "b": 6.113, "c": 8.377}, "sites": [["Mg", "4c", 0.0709, 0.25, 0.1589], ["Si", "4c", 0.0817, 0.25, 0.8679], ["Si", "4c", 0.4155, 0.25, 0.1012], ["B", "4c", 0.1007, 0.25, 0.4454], ["B", "4c", 0.1534, 0.25, 0.6487], ["B", "4c", 0.3526, 0.25, 0.3454], ["B", "4c", 0.403, 0.25, 0.5569], ["B", "8d", 0.1693, 0.5148, 0.9668], ["B", "8d", 0.1728, 0.017, 0.5301], ["B", "8d", 0.2082, 0.5919, 0.1662], ["B", "8d", 0.213, 0.091, 0.3335]], "relaxed_in": "r²SCAN", "starting_structure": "a measured one from the Crystallography Open Database"}, "ground_state": {"method": "r²SCAN", "program": "our DFT code", "energy_above_hull_meV_per_atom": 0, "magnetic_order": "none"}, "notes_on_the_results": {"notes": ["VASP then ran DD-RSH-CAM on three of the defect's structures and on the perfect cell, with the atoms held. Those are the states that were stable in r²SCAN or might become so, and the hybrid hasn't tested any other charge. The valence-band top is the perfect cell's highest level, moved by r²SCAN's step from its k-point to the true top, and the gap of 2.7 eV is DD-RSH-CAM's by our DFT code. DD-RSH-CAM's share of exact exchange falls from 100% at short range to 13% at long range, which is the inverse of the crystal's electronic permittivity, and is half way between at 0.3 Å.", "As the Fermi level rises through the gap, the defect's charge goes from +1 to −1. (+1/−1) lies 1.85 eV above the valence-band top and 0.89 eV below the conduction-band bottom. It takes more than one electron at once (negative U), and there the charge 0 lies 0.29 eV higher.", "Counting from the valence-band top, the study from r²SCAN's energies, in HSE06's gap of 2.6 eV, has (+1/−1) at 1.84 eV. That puts (+1/−1) 0.80 eV below HSE06's conduction-band bottom.", "At a charge of +1, it has 1 B at 1.25 Å. At a charge of −1, it has 1 Si at 1.67 Å and 1 Mg at 1.81 Å."]}, "run_times": {"this_property": ["Our DFT code, r²SCAN DFPT permittivity and Born charges with their ground state (60 atoms, 36 k-points, further k-points of its own for the field's response): 50 s on 16 vCPUs (AMD EPYC).", "Our DFT code, RPA@r²SCAN dielectric matrix at one q-point with its ground state (60 atoms, 2 k-points, 2,350 empty bands, 100 eV screening cutoff): 4.0 min on 16 vCPUs (Intel Xeon).", "Our DFT code, DD-RSH-CAM single point (60 atoms, 16 k-points): 2.4 min on 32 vCPUs (Intel Xeon).", "Our DFT code, DD-RSH-CAM's screened stand-in single point with band energies (60 atoms, 16 k-points, bands at 4 k-points): 3.3 min on 32 vCPUs (Intel Xeon).", "Our DFT code, r²SCAN single point (60 atoms, 16 k-points): 11 s on 4 vCPUs (AMD EPYC).", "Our DFT code, HSE06 single point with band energies (60 atoms, 16 k-points, bands at 4 k-points): 3.1 min on 32 vCPUs (AMD EPYC).", "Our DFT code, r²SCAN single point with band energies (60 atoms, 54 k-points, bands at 4 k-points): 25 s on 16 vCPUs (Intel Xeon).", "Our DFT code, r²SCAN DFPT Γ-point phonons, permittivity and Born charges with their ground state (60 atoms, 36 k-points, further k-points of its own for the field's response): 2.7 min on 16 vCPUs (Intel Xeon).", "pydefect, finite-size charge corrections, 16 runs: 2 to 4 s each on 4 vCPUs, summing to 44 s.", "Its runs, timed or not, include those on the perfect crystal, and the semilocal search for the defect's structures."]}}